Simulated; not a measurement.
{"formula": "BaZnCoF6", "space_group": "C2/c", "property": "electric field gradients and quadrupole couplings", "method": {"name": "r²SCAN+U (U = 2.3 eV on Co)", "program": "dft", "known_error": "In our tests on 74 crystals, none a known magnet or with a U, 83 quadrupole couplings lay typically 10% from the measured ones, but small ones can be far off, and in four salts with nearly degenerate d orbitals Fe's Mössbauer splittings were mostly 1.6 to 3 times too large."}, "notes": ["The gradients are for atoms at rest. Vzz is the tensor's principal value of largest size. A coupling is the size of eQVzz/h, for the isotope's tabulated quadrupole moment Q (Stone, IAEA, INDC(NDS)-0833, 2021). A site's number counts its element's sites in the structure's order.", "The gradients are those of the magnetic state, whose order, uneven filling of the orbitals or slight distortion can give a site a gradient or an asymmetry that the structure's symmetry forbids. Where it makes a site's atoms differ, the largest is given. An NQR line leaves out the hyperfine field of that order, which would split it.", "The remaining notes are on the crystal's structure and ground state.", "The crystal's structure is within 0.1 Å of space group P-31c.", "In our tests on five chlorides and bromides, the gap in r²SCAN with a U was up to 1.5 eV too narrow. We have tested no fluoride, whose gap may be several eV too narrow.", "r²SCAN+U can choose the wrong magnetic order, or give one to a crystal that really has none.", "With a U, an order of the d orbitals can distort a crystal far more than it really does."], "caution": "The crystal's structure or ground state is in some doubt; see the notes after the results.", "values": {"sites": {"Ba": {"Vzz_1e21_V_per_m2": -6.03, "asymmetry": 0.03, "isotope": "137Ba", "quadrupole_coupling_size_MHz": 34.4, "highest_NQR_line_MHz": 17.2}, "Zn": {"Vzz_1e21_V_per_m2": -0.35, "asymmetry": 0.58, "isotope": "67Zn", "quadrupole_coupling_size_MHz": 1.04, "highest_NQR_line_MHz": 0.296}, "Co": {"Vzz_1e21_V_per_m2": 9.27, "asymmetry": 0.05, "Vzz_axis": "at 48° to its shortest bond (to F)", "isotope": "59Co", "quadrupole_coupling_size_MHz": 94.1, "highest_NQR_line_MHz": 20.2}, "F1": {"Vzz_1e21_V_per_m2": -4.83, "asymmetry": 0.53}, "F2": {"Vzz_1e21_V_per_m2": -4.68, "asymmetry": 0.56}, "F3": {"Vzz_1e21_V_per_m2": -4.62, "asymmetry": 0.53}}}, "structure": {"cell": {"a": 5.361, "b": 9.357, "c": 11.15, "beta": 90.06}, "sites": [["Ba", "4a", 0, 0, 0], ["Zn", "4e", 0, 0.3345, 0.25], ["Co", "4e", 0, 0.6669, 0.25], ["F", "8f", 0.1158, 0.4994, 0.3541], ["F", "8f", 0.1855, 0.1888, 0.3522], ["F", "8f", 0.1883, 0.1879, 0.852]], "relaxed_in": "r²SCAN+U (U = 2.3 eV on Co)", "starting_structure": "a calculated one from the Alexandria database"}, "ground_state": {"method": "r²SCAN+U", "program": "dft", "energy_above_hull_meV_per_atom": 29, "magnetic_order": "ferromagnetic", "kind_of_order_is_decided_in_this_method": false}, "notes_on_the_results": {"notes": ["By Löwdin's projections, Co's d orbitals hold 7.19 electrons, and dxy + dx²−y² − (dxz + dyz)/2 − dz² is +0.35, with z along the axis of Vzz. These counts move charge from anions to cations, so they compare only between sites with like neighbours, and to about 0.03 electron. A positive imbalance makes Vzz more positive, but uneven p orbitals, which aren't counted, often outweigh it.", "The remaining notes are on the crystal's structure and ground state.", "The crystal's relaxation began in space group P-31c with 18 atoms in the primitive cell, and didn't keep that symmetry.", "The magnetic order is undecided, since the lowest states are too close to rank with confidence.", "The electrons with a U may settle in several states, and this is the lowest that a search found in this cell."]}, "run_times": {"this_property": ["r²SCAN+U single point with electric field gradients (18 atoms, 147 k-points, spin-polarised): 33 s on 16 vCPUs (AMD EPYC).", "r²SCAN+U single point (18 atoms, 147 k-points, spin-polarised): 33 s on 16 vCPUs (AMD EPYC).", "Together these used 18 vCPU-minutes."]}}